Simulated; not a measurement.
{"formula": "(C6H8N2)(C6I2F4)", "space_group": "P-1", "property": "relaxed structure and formation energy", "method": {"name": "r²SCAN+rVV10", "program": "dft", "known_error": "On molecular and organic crystals with hydrogen in our tests, none with a Hubbard U, it put 14 formation energies 0.1 eV per atom below their measured enthalpies, and made volumes 5% too small, on average. Its competing phases and elements may have used any of our builds. Put on one zero, their energies agreed within 0.13 meV per atom in nine of ten, but about one magnetic run in fifty ended in another state."}, "notes": ["The values with spin–orbit coupling rest on a further run, with no atom moved. All the others leave it out.", "The hull is built from a list of measured and predicted phases of these elements, in the same method. Most of those were relaxed by a learned potential and then loosely by DFT, which in a few left the potential's cell as it was.", "The formation energy leaves out zero-point energy, which matters with so much hydrogen.", "The cohesive energy is relative to free atoms, and not to free molecules.", "An organic compound can lie far above the hull and still keep, since its bonds change only over high barriers.", "A label such as C1 counts that element's sites, in the structure's order.", "The formation energy is relative to graphite, H₂ molecules, N₂ molecules, solid I₂ and F₂ molecules.", "Our list of phases has no other structure of this formula, so none was compared.", "In a crystal of molecules, the gap in r²SCAN+rVV10 was typically 35 to 45% narrower than by G₀W₀ in our tests."], "structure": {"cell": {"a": 5.631, "b": 6.224, "c": 10.227, "alpha": 85.41, "beta": 76.67, "gamma": 77.61}, "sites": [["C", "2i", 0.0625, 0.2841, 0.0427], ["C", "2i", 0.0816, 0.1625, 0.5464], ["C", "2i", 0.1297, 0.9141, 0.3843], ["C", "2i", 0.1745, 0.5971, 0.905], ["C", "2i", 0.1739, 0.3354, 0.6015], ["C", "2i", 0.2337, 0.38, 0.9497], ["H", "2i", 0.0265, 0.4322, 0.6753], ["H", "2i", 0.2352, 0.8449, 0.2891], ["H", "2i", 0.2494, 0.4449, 0.5214], ["H", "2i", 0.3249, 0.2585, 0.6513], ["N", "2i", 0.2097, 0.0739, 0.4296], ["I", "2i", 0.4308, 0.7381, 0.7596], ["F", "2i", 0.1318, 0.0748, 0.0823], ["F", "2i", 0.4602, 0.2577, 0.9039]], "relaxed_in": "r²SCAN+rVV10", "before_relaxation": {"source": "a measured one from the Crystallography Open Database", "space_group": "P-1", "cell": {"a": 5.736, "b": 6.241, "c": 10.626, "alpha": 86.11, "beta": 74.66, "gamma": 77.42}, "sites": [["C", "2i", 0.0622, 0.2879, 0.0423], ["C", "2i", 0.0837, 0.1549, 0.5487], ["C", "2i", 0.1217, 0.9261, 0.3816], ["C", "2i", 0.175, 0.5943, 0.9063], ["C", "2i", 0.177, 0.3223, 0.6046], ["C", "2i", 0.2335, 0.3804, 0.9512], ["H", "2i", 0.0488, 0.395, 0.6753], ["H", "2i", 0.2043, 0.8712, 0.2989], ["H", "2i", 0.225, 0.4279, 0.5382], ["H", "2i", 0.317, 0.2514, 0.6362], ["N", "2i", 0.205, 0.0797, 0.4288], ["I", "2i", 0.4324, 0.7298, 0.7628], ["F", "2i", 0.1305, 0.0798, 0.0819], ["F", "2i", 0.4618, 0.2577, 0.9051]]}}, "values": {"formation_energy_eV_per_atom": -0.255, "energy_above_hull_meV_per_atom": 361, "cohesive_energy_eV_per_atom": 4.8, "band_gap_eV": 3.01, "gap_is_direct": false, "least_direct_gap_eV": 3.04, "density_g_per_cm3": 2.49, "volume_Å3_per_atom": 12.16, "magnetic_order": "none", "formation_energy_with_spin_orbit_eV_per_atom": -0.254, "band_gap_with_spin_orbit_eV": 2.95, "least_direct_gap_with_spin_orbit_eV": 2.98, "dimensions_of_bonding": 0, "is_polar": false, "nearest_neighbours_Å": {"C–H": 1.08, "C–N": 1.33, "C–F": 1.34, "C–C": 1.39, "C–I": 2.1}, "neighbours": {"C1 and C6": "1 F at 1.34 Å and 2 C at 1.39 Å", "C2": "1 N at 1.34 Å and 2 C at 1.40 and 1.49 Å", "C3": "1 H at 1.08 Å, 1 N at 1.33 Å and 1 C at 1.40 Å (N–C–C 123°)", "C4": "2 C at 1.39 Å (118° apart) and 1 I at 2.10 Å", "C5": "3 H at 1.09 Å and 1 C at 1.49 Å", "H1, H2, H3 and H4": "1 C at 1.08 to 1.09 Å", "N": "2 C at 1.33 and 1.34 Å (118° apart)", "I": "1 C at 2.10 Å", "F1 and F2": "1 C at 1.34 Å"}, "lowest_mixture_of_other_formulas": [{"formula": "C", "share_of_atoms": 0.429}, {"formula": "NH4(HF)3F", "space_group": "R3c", "share_of_atoms": 0.286, "formation_energy_eV_per_atom": -1.365, "structure_is_from": "the Materials Project"}, {"formula": "NH4HF2", "space_group": "Pmna", "share_of_atoms": 0.191, "formation_energy_eV_per_atom": -1.183, "structure_is_from": "the Materials Project"}, {"formula": "I2", "share_of_atoms": 0.071}, {"formula": "N2", "space_group": "P4_2/mnm", "share_of_atoms": 0.024, "formation_energy_eV_per_atom": -0.047, "structure_is_from": "the Materials Project"}], "energy_above_that_mixture_meV_per_atom": 361}, "measured": ["Measured at 106 K: a = 5.736 Å, b = 6.241 Å, c = 10.626 Å, α = 86.11°, β = 74.66° and γ = 77.42° (Peloquin et al., CrystEngComm, 2021; COD 7243310). The relaxed volume is 4.9% smaller. In the measured cell, the relaxed fractional coordinates put every atom but H within 0.09 Å of its measured place, and every H within 0.24 Å. A measured place of H is often rough, above all where it was found with X-rays, which hardly see H and put it too near the atom that it is bonded to.", "Measured: volume 12.79 Å³/atom (106 K, diffraction)."], "notes_on_the_results": {"notes": ["DFT reaches this structure both by itself and after a learned potential has taken the relaxation's first steps. No distortion of lower symmetry was looked for, except any that an order of spins or orbitals brings, so the crystal may be unstable against one.", "The strongest bonds, judged by their lengths, form separate C₆H₈N₂ and C₆I₂F₄ groups, and the shortest contact between those is H–F at 2.33 Å. Between atoms other than H it is F–F at 2.76 Å.", "No moments survive from a start with parallel spins.", "The band gap is indirect, from Γ to the zone-boundary point k = (0.5, 0, 0.5). The least direct gap lies at the zone-boundary point k = (0.5, 0, 0.5). Here k is in the reciprocal axes of the conventional cell."]}, "run_times": {"relaxation_and_ground_state": ["The learned potential PET-MAD, first guess at the structure, which DFT may not use (28 atoms): 19 s on 4 vCPUs (Intel Xeon).", "r²SCAN+rVV10 single point, 3 runs (28 atoms): from 7 s (24 k-points) to 11 s (32 k-points, spin-polarised) on 16 vCPUs (AMD EPYC), summing to 27 s.", "r²SCAN+rVV10 relaxation, 5 runs (28 atoms): from 7 s (32 k-points, 2 steps) to 25 s (24 k-points, 14 steps) on 16 vCPUs (AMD EPYC), summing to 78 s.", "r²SCAN+rVV10 single point with band energies, 3 runs (28 atoms, 32 k-points): from 8 s (bands at 40 k-points) to 11 s (bands at 107 k-points) on 16 vCPUs (AMD EPYC), summing to 28 s.", "r²SCAN+rVV10+SOC single point with band energies (28 atoms, 24 k-points, bands at 12 k-points): 14 s on 16 vCPUs (AMD EPYC).", "Together these used 40 vCPU-minutes."]}}